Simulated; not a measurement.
{"formula": "Mg2Si2As3P", "space_group": "C2", "property": "point defect", "of": {"defect": "O on As's site", "site": ["As", "2a", 0, 0.7034, 0]}, "method": {"name": "r²SCAN supercell at one k-point, searched from several starting structures in PBEsol, corrected for its size, and set against HSE06's band edges", "program": "VASP 6.6.1, with our DFT code for the band edges and the permittivity, and pydefect 0.10.1 for the correction"}, "notes": ["O₂ is taken as no richer than at 1000 K and 1 bar, and all else is at 0 K.", "Only the nearest neighbours are listed, so longer bonds may be left out.", "The remaining notes are on the crystal's structure and ground state.", "The gap in r²SCAN is typically 20 to 30% too narrow, by our tests."], "caution": "Some of these results are doubtful; see the notes after them.", "structure": {"cell": {"a": 12.021, "b": 5.885, "c": 5.848, "beta": 118.53}, "sites": [["Mg", "4c", 0.1212, 0, 0.8647], ["Si", "4c", 0.123, 0.4879, 0.3784], ["As", "2a", 0, 0.7034, 0], ["As", "4c", 0.2501, 0.7409, 0.7149], ["P", "2b", 0, 0.2853, 0.5]], "relaxed_in": "r²SCAN", "starting_structure": "a calculated one from the Open Quantum Materials Database"}, "values": {"host_band_gap_eV": 1.84, "stable_charges": [1, 0, -1], "transition_levels": [{"charges": "+1/0", "above_valence_band_eV": 0.82, "below_conduction_band_eV": 1.02}, {"charges": "0/-1", "above_valence_band_eV": 1.06, "below_conduction_band_eV": 0.78}], "formation_energy_with_fermi_level_at_valence_band_top_eV": {"+1": 1.66, "0": 2.48, "-1": 3.54}, "formation_energy_with_fermi_level_in_mid_gap_eV": 2.48, "growth_for_these_energies": {"favours_the_defect": "most", "chemical_potentials_from_elements_at_0_K_eV": {"O": -4.79, "As": -0.25}, "in_equilibrium_with": ["elemental Si", "solid MgSiAs₂ from the Materials Project", "solid Mg₂SiO₄ from the Materials Project"]}, "unpaired_electrons": {"+1": 0, "0": 1, "-1": 0}}, "ground_state": {"method": "r²SCAN", "program": "our DFT code", "energy_above_hull_meV_per_atom": 2, "magnetic_order": "none"}, "notes_on_the_results": {"notes": ["Charges from +1 to −1 were calculated, in a supercell of 48 atoms whose images lie 10.7 Å apart. There, at one mean-value k-point, away from Γ, VASP relaxed ten defect structures with PBEsol, and then, with r²SCAN, the best at each charge that the defect held. A relaxation stops, often at its first step in the second functional, once it is predicted to gain under 4 meV more in the first or 8 meV in the second, and that gain is counted. One that runs out of steps may have up to 50 meV left. The size correction (after Kumagai and Oba) uses a static permittivity of 10.6 to 10.9 by axis. Of two sites it is on the one that is lowest at a charge of +1, by 0.05 eV in PBEsol. Its other charges were started only there, and on another site its levels may differ.", "Aligned by the mean electrostatic potential, HSE06's valence-band top lies 0.24 eV below r²SCAN's, and its conduction-band bottom 0.07 eV above r²SCAN's, whose gap is 1.52 eV with the supercell's settings. Unless it is said below, a deep level stays put while those edges move, so its depth changes by that edge's shift.", "At a charge of +1, it has 2 Si at 1.73 Å, where As had 2 Si at 2.36 Å and 2 Mg at 2.63 Å (of which 2 Mg are now 3.36 Å away), and lies 0.7 Å off the site. At a charge of 0, with one unpaired electron and 50% of the atoms' spin on one Si, it has 1 Si at 1.68 Å and 2 Mg at 2.05 to 2.09 Å, where As had 2 Si at 2.36 Å and 2 Mg at 2.63 Å (of which 1 Si is now 3.30 Å away), and lies 0.8 Å off the site. At a charge of −1, it has 1 Si at 1.66 Å and 2 Mg at 2.02 to 2.07 Å, where As had 2 Si at 2.36 Å and 2 Mg at 2.63 Å (of which 1 Si is now 3.23 Å away), and lies 1.0 Å off the site, and one Mg atom has moved 1.0 Å towards the defect's site.", "These energies put the crystal 2 meV per atom above its competing phases of other formulas, which is within the functional's error, so it is taken as level with them, which narrows the chemical potentials' range or fixes them.", "At a charge of +1 the defect can capture an electron from the conduction-band bottom, which frees 1.01 eV. Its luminescence isn't settled, since with the atoms held the charge of 0 didn't stay on the defect, so these numbers are only for information. The atoms then move, by 11.6 amu^½ Å in mass-weighted distance, and give 1.22 eV to phonons, which is more than that, so it gives off no light. Of that relaxation, 0.04 eV is the correction for the cell's size, mostly for the ions' polarisation beyond it. The motion and its forces are only those within the cell. By the forces that set off that motion, the phonons' mean energy is 7 meV, and so the Huang–Rhys factor is 165. The two states' parabolas cross 0.01 eV up, which is the classical barrier to capture without light. Any error in HSE06's gap passes into these energies."], "on_the_method": {"known_error": "Twenty donors' levels were 0.15 eV from measured ones on average, but the seven deeper than 0.1 eV were 0.4 off and the worst 1.4; formation energies were 0.5 eV off for Schottky and Frenkel pairs, nearly all in halides, and a like calculation of neutral oxygen vacancies was 0.8 eV off."}}, "run_times": {"this_property": ["Our DFT code, r²SCAN single point (8 atoms, 60 k-points): 12 s on 4 vCPUs (Intel Xeon Platinum 8259CL).", "Our DFT code, HSE06 single point with band energies (8 atoms, 60 k-points, bands at 4 k-points): 65 s on 16 vCPUs (AMD EPYC).", "Our DFT code, r²SCAN single point with band energies (8 atoms, 5×5×5 k-mesh, bands at 4 k-points): 11 s on 4 vCPUs (AMD EPYC).", "Our DFT code, r²SCAN DFPT Γ-point phonons, permittivity and Born charges with their ground state (8 atoms, 75 k-points, further k-points of its own for the field's response): 75 s on 4 vCPUs (Intel Xeon 6975P-C).", "pydefect, finite-size charge corrections, 10 runs: 2 to 3 s each on 4 vCPUs, summing to 21 s.", "Its runs, timed or not, include those on the perfect crystal, and any on an element, but not those behind its hull of competing phases."]}}